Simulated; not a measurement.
{"formula": "Sr2CoNbO6", "space_group": "Fm-3m", "property": "effective masses", "method": {"name": "r²SCAN+U without spin–orbit coupling or phonons, as the bare bands' conductivity masses, averaged over each edge's carriers at 300 K", "program": "The DFT code and BoltzTraP2 26.3.1"}, "notes": ["The distance to the next band is the least at one k-point, among the states within 0.1 eV of the edge.", "The remaining notes are on the crystal's structure and ground state.", "In a compound of low-spin Fe, Co or Ni without moments, the gap in r²SCAN+U can be too wide as well as too narrow."], "caution": "Some of these results are doubtful; see the notes after them.", "structure": {"cell": {"a": 7.771}, "sites": [["Sr", "8c", 0.25, 0.25, 0.25], ["Co", "4a", 0, 0, 0], ["Nb", "4b", 0.5, 0.5, 0.5], ["O", "24e", 0.2462, 0, 0]], "relaxed_in": "r²SCAN+U (U = 2.3 eV on Co)", "starting_structure": "a calculated one from the Alexandria database"}, "values": {"electron_mass_mₑ": 0.62, "electron_density_of_states_mass_mₑ": 4.9, "effective_density_of_conduction_states_at_300_K_per_cm3": 2.7e+20, "conduction_bottom_at": "Γ", "distance_to_the_next_conduction_band_eV": 0.0, "hole_mass_mₑ": 4.0, "hole_density_of_states_mass_mₑ": 17, "effective_density_of_valence_states_at_300_K_per_cm3": 1.7e+21, "valence_top_at": "X", "distance_to_the_next_valence_band_eV": 0.0}, "ground_state": {"method": "r²SCAN+U", "program": "dft", "energy_above_hull_meV_per_atom": 0, "magnetic_order": "none"}, "notes_on_the_results": {"notes": ["The conduction band comes within 0.02 eV of its bottom at X too.", "Two bands meet at the conduction bottom, to within 5 meV.", "Two bands meet at the valence top, to within 5 meV."], "on_the_method": {"known_error": "We have no test on bands as narrow as its holes', whose masses depend strongly on the functional and the U, and whose real carriers often hop as small polarons."}}, "run_times": {"this_property": ["r²SCAN+U single point with band energies, 3 runs (10 atoms, 7×7×7 k-mesh): from 6 s (bands at 1 k-point) to 12 s (bands at 133 k-points) on 4 vCPUs (AMD EPYC), summing to 26 s.", "r²SCAN+U single point with band energies, 4 runs (10 atoms, 7×7×7 k-mesh): from 8 s (bands at 241 k-points) to 12 s (bands at 320 k-points) on 16 vCPUs (AMD EPYC), summing to 42 s.", "BoltzTraP2, band interpolation and Boltzmann transport (10 atoms, 5 bands, 602 irreducible k-points): 20 s on 4 vCPUs (AMD EPYC).", "Together these used 14 vCPU-minutes."]}}